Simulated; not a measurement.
{"formula": "MgScO(BO3)", "space_group": "Pnma", "property": "effective masses", "method": {"name": "r²SCAN without spin–orbit coupling or phonons, as the bare bands' conductivity masses, averaged over each edge's carriers at 300 K", "program": "The DFT code and BoltzTraP2 26.3.1", "known_error": "We have no test on bands as narrow as its holes', whose masses depend strongly on the functional, and whose real carriers often hop as small polarons, while in our tests the electrons' masses of 12 semiconductors were 8% off HSE06's."}, "notes": ["A carrier's mass is the harmonic mean over directions.", "The distance to the next band is the least at one k-point, among the states within 0.1 eV of the edge.", "Coordinates of k are in the reciprocal axes of the conventional cell.", "The remaining notes are on the crystal's structure and ground state.", "The gap in r²SCAN is typically 20 to 30% too narrow, by our tests."], "caution": "The crystal's structure or ground state is in some doubt; see the notes after the results.", "structure": {"cell": {"a": 9.483, "b": 3.23, "c": 9.336}, "sites": [["Mg", "4c", 0.0961, 0.25, 0.1889], ["Sc", "4c", 0.112, 0.25, 0.5887], ["B", "4c", 0.1785, 0.25, 0.8759], ["O", "4c", 0.0139, 0.25, 0.3878], ["O", "4c", 0.0367, 0.25, 0.8502], ["O", "4c", 0.234, 0.25, 0.0129], ["O", "4c", 0.2655, 0.25, 0.756]], "relaxed_in": "r²SCAN", "starting_structure": "a calculated one from the Open Quantum Materials Database"}, "values": {"electron_mass_mₑ": 2.5, "electron_masses_by_direction_mₑ": {"along b": 1.1, "along c": 6.2, "along a": 7.0}, "electron_density_of_states_mass_mₑ": 4.0, "effective_density_of_conduction_states_at_300_K_per_cm3": 2e+20, "conduction_bottom_at": "near k = (0.33, 0, 0)", "distance_to_the_next_conduction_band_eV": 0.0, "hole_mass_mₑ": 3.8, "hole_masses_by_direction_mₑ": {"along c": 2.4, "along b": 3.2, "along a": 16}, "hole_density_of_states_mass_mₑ": 6.1, "effective_density_of_valence_states_at_300_K_per_cm3": 3.8e+20, "valence_top_at": "near k = (0.33, 0, 0)", "distance_to_the_next_valence_band_eV": 0.0}, "ground_state": {"method": "r²SCAN", "program": "dft", "energy_above_hull_meV_per_atom": 0, "magnetic_order": "none"}, "notes_on_the_results": {"notes": ["Two bands meet at the valence top.", "The remaining notes are on the crystal's structure and ground state.", "Learned potentials relaxed some other structures of this formula and put them higher, and DFT didn't calculate them, so one may still be lower."]}, "run_times": {"this_property": ["r²SCAN single point with band energies, 5 runs (28 atoms, 32 k-points): from 9 s (bands at 50 k-points) to 37 s (bands at 320 k-points) on 16 vCPUs (AMD EPYC), summing to 1.7 min.", "r²SCAN single point with band energies (28 atoms, 32 k-points, bands at 2 k-points): 14 s on 4 vCPUs (AMD EPYC).", "BoltzTraP2, band interpolation and Boltzmann transport (28 atoms, 8 bands, 401 irreducible k-points): 7 s on 4 vCPUs (AMD EPYC).", "Together these used 29 vCPU-minutes."]}}